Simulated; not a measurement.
{"formula": "PdF2", "space_group": "P2_1/c", "property": "effective masses", "method": {"name": "r²SCAN+rVV10 without spin–orbit coupling or phonons, as the bare bands' conductivity masses, averaged over each edge's carriers at 300 K", "program": "The DFT code and BoltzTraP2 26.3.1"}, "notes": ["The layers lie in the bc plane.", "A carrier's mass is the harmonic mean over directions.", "The distance to the next band is the least at one k-point, among the states within 0.1 eV of the edge.", "Coordinates of k are in the reciprocal axes of the conventional cell."], "caution": "Some of these results are doubtful; see the notes after them.", "values": {"electron_mass_mₑ": 2.1, "electron_masses_by_direction_mₑ": {"at 5° from c": 1.7, "at 5° from the normal to the bc plane": 2.2, "along b": 2.5}, "electron_mass_within_layers_mₑ": 2.0, "electron_density_of_states_mass_mₑ": 3.1, "effective_density_of_conduction_states_at_300_K_per_cm3": 1.4e+20, "conduction_bottom_at": "near k = (0.31, 0, −0.22)", "distance_to_the_next_conduction_band_eV": 0.68, "hole_mass_mₑ": 3.2, "hole_masses_by_direction_mₑ": {"at 8° from the normal to the bc plane": 2.0, "at 8° from c": 2.9, "along b": 8.1}, "hole_mass_within_layers_mₑ": 4.3, "hole_density_of_states_mass_mₑ": 5.6, "effective_density_of_valence_states_at_300_K_per_cm3": 3.3e+20, "valence_top_at": "Γ", "distance_to_the_next_valence_band_eV": 0.0}, "structure": {"cell": {"a": 4.103, "b": 3.761, "c": 5.624, "beta": 111.98}, "sites": [["Pd", "2a", 0, 0, 0], ["F", "4e", 0.272, 0.2358, 0.8178]], "relaxed_in": "r²SCAN+rVV10", "starting_structure": "a calculated one from the Open Quantum Materials Database"}, "ground_state": {"method": "r²SCAN+rVV10", "program": "dft", "energy_above_hull_meV_per_atom": 74, "magnetic_order": "none"}, "notes_on_the_results": {"notes": ["With spin–orbit coupling the valence top is at the zone-boundary point k = (0, 0.5, 0.5), so the holes' masses may differ from these.", "The gap of these bands, 0.88 eV, is well under HSE06's with spin–orbit coupling, 2.66, so their edges may be other states than the real ones, or have other shapes.", "The remaining notes are on the crystal's structure and ground state.", "The crystal lies 74 meV per atom above another structure of this formula, a measured one (COD 1008246) in space group Pa-3.", "Another structure of this formula, a measured one (COD 2310524) in space group P4_2/mnm, lies 56 meV per atom below the crystal.", "In our tests on compounds of Rh, Ir, Pd, Pt or Au with oxygen or a halogen, so narrow a gap in r²SCAN+rVV10 was typically 45 to 65% narrower than HSE06's, which may itself be too wide."], "on_the_method": {"known_error": "We have no test on bands as narrow as its holes', whose masses depend strongly on the functional, and whose real carriers often hop as small polarons."}}, "run_times": {"this_property": ["r²SCAN+rVV10 single point with band energies (6 atoms, 270 k-points, bands at 190 k-points): 11 s on 4 vCPUs (AMD EPYC).", "r²SCAN+rVV10 single point with band energies, 4 runs (6 atoms, 270 k-points): from 5 s (bands at 289 k-points) to 8 s (bands at 320 k-points) on 16 vCPUs (AMD EPYC), summing to 26 s.", "BoltzTraP2, band interpolation and Boltzmann transport (6 atoms, 5 bands, 698 irreducible k-points): 15 s on 4 vCPUs (AMD EPYC).", "Together these used 8.7 vCPU-minutes."]}}